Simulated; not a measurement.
{"formula": "HoFeO3", "space_group": "Pnma", "property": "the electronic and static permittivities, Born charges and optical vibrations at Γ", "method": {"name": "the dielectric response, starting from the crystal as relaxed in PBE0", "program": "our DFT code", "run_in": "PBE0", "as_run": ["Our DFT code calculated the response to a field and the vibrations at Γ by perturbation theory in PBE0, for the relaxed crystal, in its magnetic order. The force constants come from a coarser k-mesh than usual, on which soft polar vibrations come out too soft."], "by_quantity": ["birefringence: PBE0, of the electrons alone, at long wavelengths; in size", "refractive index: PBE0, of the electrons alone, at long wavelengths"], "in_general": "Perturbation theory gives the electronic permittivity and, except in most magnets, the Born charges. Where it can't take the ground state's functional, another stands in. Harmonic vibrations give the ions' part. Against measurements, r²SCAN's electronic permittivity was typically 5% off (HSE06's 2%), at worst 31% high or 66% low, and the top frequency 3%. Across 120 crystals, r²SCAN's static permittivity was typically 4% off below 20, and 21% above. Our DFT code gives the electrons' response and force constants. A repeat uses VASP. Our own scripts take slopes where runs give only forces or Berry phases, impose symmetry and sum rules, find the modes, and apply Gonze and Lee's formulas.", "caveats": ["Our PAW files hold the 4f electrons of Ho in the core, as those of a trivalent ion, so its 4f moments and levels are left out unless a method treats that shell by name."]}, "notes": ["Our DFT code calculated the response to a field and the vibrations at Γ by perturbation theory in PBE0, for the relaxed crystal, in its magnetic order. The force constants come from a coarser k-mesh than usual, on which soft polar vibrations come out too soft."], "structure": {"cell": {"a": 5.571, "b": 7.588, "c": 5.247}, "sites": [["Ho", "4c", 0.0697, 0.25, 0.4801], ["Fe", "4a", 0, 0, 0], ["O", "4c", 0.4579, 0.25, 0.6151], ["O", "8d", 0.195, 0.5591, 0.6926]], "relaxed_in": "PBE0", "starting_structure": "a measured one from the Crystallography Open Database"}, "values": {"electronic_permittivity": 4.93, "static_permittivity": 25.6, "refractive_index": 2.22, "birefringence": 0.052, "lowest_optical_vibration_at_Γ_in_cm⁻¹": 77, "highest_vibration_at_Γ_without_the_longitudinal_shift_in_cm⁻¹": 672, "highest_vibration_at_Γ_with_the_longitudinal_shift_in_cm⁻¹": 672}, "notes_on_the_results": {"notes": ["Electronic permittivity ε∞, with the ions held: 5.04 along a, 4.81 along b and 4.94 along c, with a mean of 4.93. Well below the gap and above the vibrations, the mean gives a refractive index of 2.220, and the birefringence is 0.052.", "Born charges in e, as means over directions: Ho +3.81, Fe +4.00, O1 −2.61 (principal values −3.19, −2.73 and −1.91), O2 −2.60 (principal values −3.34, −2.33 and −2.12).", "Static permittivity, with the ions free and the cell held: 23.4 along a, 27.8 along b and 25.8 along c, with a mean of 25.6. Of the 20.7 that the ions add to the mean, 3.73 comes from the vibration at 148 cm⁻¹ (kinetic energy 55% O, 28% Ho and 17% Fe), 2.92 from that at 314 cm⁻¹ (54% Fe and 45% O) and 2.88 from that at 249 cm⁻¹ (69% Fe and 29% O). The lowest vibration that adds 0.1 or more is at 112 cm⁻¹ (80% Ho and 17% Fe), and adds 0.16. The polar vibrations' mean frequency, weighted by what each adds and taken over inverse squares, is 218 cm⁻¹.", "Optical vibrations at Γ, without the longitudinal shift, run from 77 to 672 cm⁻¹, and number 57. The lowest one's kinetic energy is 80% Ho and 12% O, and the highest one's 100% O. With the field that a long polar wave brings, the polar vibrations reach 665 cm⁻¹ at most, so the highest frequency is still the 672 of one that isn't polar."]}, "run_times": {"this_calculation": ["Our DFT code, PBE0 DFPT Γ-point phonons with their ground state (20 atoms, 24 k-points, spin-polarised): 49 min on 32 vCPUs (Intel Xeon).", "Our DFT code, PBE0 single point (20 atoms, 24 k-points, spin-polarised): 76 s on 16 vCPUs (AMD EPYC).", "Our DFT code, PBE0 DFPT permittivity and Born charges with their ground state (20 atoms, 24 k-points, spin-polarised): 8.0 min on 32 vCPUs (Intel Xeon).", "Together these used 31 vCPU-hours."]}}